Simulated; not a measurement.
{"material": "amorphous La₂Hf₂O₇", "defect": "Y in place of La", "method": "These results are calculated by density functional theory, in the hybrid HSE06 unless a key names another functional. The film is modelled by 6 periodic cells, with no surface, which were chosen from 8 for a low energy and a wide gap. First the learned potential PET-MAD-S 1.6 quenched them from the melt at about 80 K/ps, with springs to keep hot anions from pairing. r²SCAN then aged each by keeping whichever of over 100 local disturbances lowered it, and r²SCAN+rVV10 relaxed it to zero stress. Plain r²SCAN then relaxed its atoms once more. Each site is a random La atom of a cell. The film only relaxes about the defect, and isn't melted or annealed with it, so an impurity that was there during growth may be bonded otherwise. Our plane-wave PAW DFT code relaxed each charge at fixed volume and spin, first in r²SCAN (500 eV) from distorted starts and from the neighbouring charges' structures, and then in HSE06 (450 eV) from the best of those, at Γ. Spin–orbit coupling and zero-point motion are left out. Charged cells have Kumagai and Oba's correction, and vertical levels that of Gake et al., both in our own code, with the film's dielectric constants from perturbation theory in r²SCAN, at Γ in one to three of its cells.", "known_error": "In our tests, mostly on vacancies, H and main-group guests in oxides and nitrides, a site's thermodynamic level in HSE06 moved by 0.05 eV in VASP at the same structures (root mean square), by 0.2 in a cell four times as large, and by 0.2 with 60% more starts, which moved a mean of six sites by 0.1. Most hardly moved, and a few by 1 eV or more. Those starts moved HSE06's vertical levels by 0.4 eV, and formation energies in both HSE06 and r²SCAN by 0.2, apart from two sites in Si₃N₄. Where we compared them, HSE06's gaps of such cells lay from about 1.5 eV under measured ones (SiO₂ and AlN) to about 1 over (Nb₂O₅), so whether a level near an edge is in a real film's gap isn't settled.", "check_against_measurements": "In HSE06, eleven vertical levels in amorphous oxides were 0.9 eV from measured absorption, photoemission and detrapping energies (root mean square), which misses our bar of 0.6, though an absorption also has the attraction that these leave out. The error in a change was 1.2 eV, against 2.1 for predicting none. HSE06's thermodynamic levels in two silicate glasses failed against redox potentials in melts: under 80% of pairs were in order, and changes were worse than predicting none. A melt compensates each charge and these cells don't, and the errors follow the defect's charge, by about 1 eV for each unit.", "definitions": "A level is the Fermi level at which two relaxed charges are equal in energy, whatever barrier lies between them. A vertical level keeps the atoms of its first charge, and has no attraction between electron and hole. Each method's edges are its own highest filled and lowest empty levels of the same cell with nothing added. They can be tail states, and they and the film's own traps can lie on the miscoordinated atoms that a fast quench leaves. U is the level at which a charge gains an electron less that at which it loses one. It is given only at sites where every carrier is on or beside the defect, and the spin on the Y changes in both steps with no bond between anions made or broken, so its mean needn't be the difference of the mean levels. A carrier counts as spread if under about half of it lies in a sphere of 15 atoms' volume. So small a cell can't hold a shallow, hydrogen-like state. A state with no unpaired electron is spin-restricted. Each method has its own state of each charge, which is the lowest that it found, except that one with a spread carrier has to be 0.7 eV lower to count, and one with a carrier trapped elsewhere 0.5 eV. Charges that weren't tried can be lower, as the film itself can trap further carriers. A bond is any contact within 0.45 Å of the covalent radii's sum that no third atom bridges at over 80°. Formation energies have the Fermi level at the method's own valence edge, and exchange atoms with hcp Y and double hcp La. They leave out what the glass itself gained, where undoing the defect shows a gain. If the Y held all the change, its formal valence would be the charge plus 3. An atom's spin or share is that in its Voronoi cell.", "charges_tried": ["+1", "0", "−1"], "site": "4 of 6", "place_angstrom": [4.07, 7.78, 6.28], "bonds_of_the_La_that_was_there_in_r2scan": "O at 2.30, O at 2.38, O at 2.38, O at 2.41, O at 2.52, O at 2.56, O at 2.77 Å", "the_host_cells_atoms_by_number_of_bonds_in_r2scan": {"Hf": {"5": 1, "6": 17, "7": 2}, "La": {"6": 4, "7": 8, "8": 8}, "O": {"3": 20, "4": 45, "5": 5}}, "structure_before_relaxing_made_from_the_r2scan_host": {"lattice_angstrom": [[12.115, -0.033, -0.214], [-0.045, 11.335, 0.431], [-0.214, 0.438, 11.78]], "positions_angstrom": {"Hf1": [11.78, 10.47, 8.44], "Hf2": [11.48, 3.93, 7.73], "Hf3": [9.58, 3.86, 5.01], "Hf4": [0.79, 9.04, 11.22], "Hf5": [2.85, 4.09, 6.02], "Hf6": [7.45, 6.61, 6.14], "Hf7": [3.9, 0.92, 6.34], "Hf8": [0.33, 4.53, 2.94], "Hf9": [9.49, 1.21, 7.01], "Hf10": [3.72, 2.42, 3.08], "Hf11": [0.78, 6.91, 5.06], "Hf12": [2.95, 10.09, 8.84], "Hf13": [5.0, 4.72, 8.55], "Hf14": [10.8, 7.06, 7.2], "Hf15": [3.25, 10.85, 0.73], "Hf16": [1.59, 2.28, 0.96], "Hf17": [5.7, 8.06, 9.37], "Hf18": [6.61, 2.56, 7.28], "Hf19": [8.45, 10.87, 1.61], "Hf20": [7.06, 6.31, 0.39], "La21": [6.86, 10.0, 6.96], "La22": [9.32, 9.34, 10.6], "La23": [10.02, 10.01, 4.84], "La24": [6.19, 8.54, 3.3], "La25": [6.25, 0.02, 9.93], "La26": [6.33, 4.81, 3.33], "La27": [10.46, 1.84, 10.33], "La28": [0.29, 1.5, 4.88], "La29": [9.88, 6.97, 2.95], "La30": [3.67, 7.39, 0.85], "La31": [7.24, 1.2, 3.9], "La32": [8.31, 4.99, 9.38], "La33": [9.49, 2.85, 1.51], "La34": [5.47, 3.1, 11.91], "La35": [1.91, 6.31, 9.0], "La36": [11.8, 10.57, 1.74], "La37": [2.81, 10.19, 4.06], "La38": [11.21, 5.88, 11.34], "La39": [2.29, 2.3, 9.07], "O40": [7.58, 1.0, 8.11], "O41": [5.24, 6.16, 1.79], "O42": [2.29, 2.12, 6.02], "O43": [8.21, 2.67, 5.99], "O44": [6.75, 4.71, 7.19], "O45": [4.05, 3.92, 4.35], "O46": [6.97, 4.8, 12.55], "O47": [9.63, 3.07, 8.34], "O48": [9.87, 9.27, 2.55], "O49": [8.52, 11.35, 6.06], "O50": [7.59, 1.73, 12.24], "O51": [6.16, 7.61, 7.41], "O52": [1.59, 9.38, 1.24], "O53": [10.88, 2.55, 6.19], "O54": [3.54, 2.99, 1.12], "O55": [4.48, 3.05, 7.15], "O56": [9.78, 11.3, 12.07], "O57": [3.11, 10.34, 6.75], "O58": [7.2, 10.55, 3.19], "O59": [10.81, 5.15, 6.13], "O60": [11.02, 7.76, 5.17], "O61": [11.36, 5.74, 8.77], "O62": [7.73, 6.93, 2.14], "O63": [3.67, 7.91, 8.76], "O64": [8.89, 6.51, 7.61], "O65": [11.16, 8.19, 11.64], "O66": [5.08, 9.94, 8.79], "O67": [8.05, 8.41, 5.41], "O68": [10.08, 0.16, 8.59], "O69": [0.92, 4.24, 1.02], "O70": [11.79, 10.57, 10.49], "O71": [5.17, 9.45, 5.15], "O72": [1.14, 8.99, 9.14], "O73": [6.03, 5.98, 9.76], "O74": [3.68, 5.57, 7.15], "O75": [4.15, 9.44, 2.09], "O76": [1.37, 4.11, 7.54], "O77": [9.55, 0.65, 2.72], "O78": [3.93, 0.82, 4.26], "O79": [6.22, 3.16, 9.29], "O80": [11.11, 11.31, 6.64], "O81": [1.38, 11.53, 8.6], "O82": [5.44, 8.06, 11.37], "O83": [8.5, 6.93, 11.04], "O84": [0.31, 10.76, 4.24], "O85": [9.7, 4.05, 11.02], "O86": [10.61, 5.0, 1.75], "O87": [2.54, 0.59, 1.94], "O88": [2.93, 9.93, 10.95], "O89": [0.16, 6.55, 3.17], "O90": [1.44, 4.99, 4.81], "O91": [0.82, 7.02, 7.06], "O92": [1.57, 7.12, 11.24], "O93": [8.52, 5.58, 4.7], "O94": [7.6, 9.7, 0.21], "O95": [7.38, 9.25, 9.27], "O96": [3.92, 0.7, 8.39], "O97": [11.09, 3.34, 3.69], "O98": [11.78, 1.6, 0.8], "O99": [5.69, 2.5, 2.6], "O100": [1.88, 1.43, 11.23], "O101": [4.89, 11.77, 0.14], "O102": [10.6, 8.78, 8.16], "O103": [5.83, 6.6, 4.84], "O104": [2.37, 7.94, 4.63], "O105": [1.59, 2.78, 3.08], "O106": [3.48, 4.38, 9.75], "O107": [12.21, 2.99, 9.39], "O108": [5.9, 1.05, 6.05], "O109": [8.31, 3.3, 3.45], "Y110": [4.07, 7.78, 6.28]}}, "gap_in_hse06_ev": 5.4, "gap_in_r2scan_ev": 4.3, "levels": [{"charges": "+1/0", "above_valence_edge_in_hse06_ev": 0.71, "below_conduction_edge_in_hse06_ev": 4.7, "above_valence_edge_in_r2scan_ev": 0.11, "notes_on_hse06": ["Here the spin changes on the atoms beside the Y, and hardly on the Y itself."]}, {"charges": "0/−1", "above_valence_edge_in_hse06_ev": 5.13, "below_conduction_edge_in_hse06_ev": 0.27, "above_valence_edge_in_r2scan_ev": 3.68}], "vertical_levels": [{"from_charge": "+1", "to_charge": "0", "above_valence_edge_in_hse06_ev": 2.27, "below_conduction_edge_in_hse06_ev": 3.13}, {"from_charge": "−1", "to_charge": "0", "above_valence_edge_in_hse06_ev": 3.41, "below_conduction_edge_in_hse06_ev": 1.99}], "states_in_hse06": [{"charge": "+1", "unpaired_electrons": 1, "carriers": "on or beside the defect", "lowest_of_the_charges_tried_at_fermi_levels": "below 0.71 eV", "formation_energy_in_r2scan_ev": -0.69, "correction_included_in_hse06_ev": 0.01, "bonds_of_the_added_Y": "O at 2.22, O at 2.24, O at 2.25, O at 2.26, O at 2.35, O at 2.36, O at 2.68 Å", "atoms_with_most_spin": [{"atom": "O71", "spin": 0.57, "from_the_added_atom_angstrom": 2.3, "bonds": "Y at 2.26, La at 2.48, La at 2.59, La at 2.65 Å"}, {"atom": "O57", "spin": 0.38, "from_the_added_atom_angstrom": 2.7, "bonds": "Hf at 2.13, Hf at 2.21, Y at 2.68, La at 2.69 Å"}], "unpaired_electrons_tried_in_either_method": [1], "starts": {"HSE06": 3, "r²SCAN": 11}, "largest_force_ev_per_angstrom": 0.046, "relaxed_positions_of_atoms_that_moved_over_0.15_angstrom": {"O41": [5.27, 6.39, 1.98], "O46": [6.81, 4.9, 12.66], "O57": [3.39, 10.22, 6.67], "O62": [7.76, 7.08, 2.17], "O63": [3.69, 7.93, 8.61], "O66": [5.1, 9.95, 8.96], "O71": [5.02, 9.49, 5.29], "O81": [1.49, 11.39, 8.29], "O104": [2.47, 7.91, 4.87], "O107": [12.17, 2.73, 9.19]}}, {"charge": "0", "unpaired_electrons": 0, "lowest_of_the_charges_tried_at_fermi_levels": "above 0.71 eV and below 5.13 eV", "formation_energy_in_r2scan_ev": -0.58, "bonds_of_the_added_Y": "O at 2.19, O at 2.22, O at 2.24, O at 2.27, O at 2.34, O at 2.40 Å", "other_minima": [{"uncorrected_energy_over_this_in_hse06_ev": 0.28, "unpaired_electrons": 0}], "unpaired_electrons_tried_in_either_method": [0], "starts": {"HSE06": 3, "r²SCAN": 12}, "largest_force_ev_per_angstrom": 0.017, "relaxed_positions_of_atoms_that_moved_over_0.15_angstrom": {"O41": [5.26, 6.36, 1.9], "O46": [6.82, 4.89, 12.57], "O63": [3.67, 7.95, 8.56], "O104": [2.47, 7.93, 4.87], "Y110": [4.22, 7.65, 6.23]}}, {"charge": "−1", "unpaired_electrons": 1, "carriers": "on or beside the defect", "lowest_of_the_charges_tried_at_fermi_levels": "above 5.13 eV", "formation_energy_in_r2scan_ev": 3.1, "correction_included_in_hse06_ev": 0.12, "bonds_of_the_added_Y": "O at 2.20, O at 2.25, O at 2.26, O at 2.27, O at 2.70, O at 2.81, O at 2.82, O at 2.83 Å", "atoms_with_most_spin": [{"atom": "Hf12", "spin": 0.27, "from_the_added_atom_angstrom": 3.4, "bonds": "O at 2.09, O at 2.10, O at 2.11, O at 2.12, O at 2.15, O at 2.18 Å"}, {"atom": "Y110", "spin": 0.24}], "other_minima": [{"uncorrected_energy_over_this_in_hse06_ev": -0.44, "unpaired_electrons": 1, "carriers": "some trapped elsewhere in the film"}, {"uncorrected_energy_over_this_in_hse06_ev": -0.22, "unpaired_electrons": 1, "carriers": "some trapped elsewhere in the film"}], "unpaired_electrons_tried_in_either_method": [1], "starts": {"HSE06": 3, "r²SCAN": 12}, "largest_force_ev_per_angstrom": 0.03, "relaxed_positions_of_atoms_that_moved_over_0.15_angstrom": {"Hf12": [2.82, 10.14, 8.71], "Hf13": [4.94, 4.98, 8.59], "Hf17": [5.9, 7.91, 9.38], "Hf18": [6.49, 2.63, 7.36], "La25": [6.08, -0.15, 9.81], "La30": [3.8, 7.42, 0.64], "O41": [5.27, 6.12, 1.64], "O42": [2.32, 2.12, 5.79], "O50": [7.57, 1.78, 12.53], "O57": [3.06, 10.47, 6.63], "O61": [11.23, 5.67, 8.8], "O63": [4.14, 6.94, 9.05], "O66": [4.83, 9.52, 8.67], "O71": [5.1, 9.32, 5.23], "O73": [6.31, 5.92, 9.94], "O74": [3.66, 5.67, 6.96], "O78": [4.11, 0.77, 4.18], "O81": [1.31, 11.59, 8.47], "O82": [5.64, 8.16, 11.36], "O91": [0.66, 6.89, 7.12], "O94": [7.64, 9.86, 0.11], "O104": [2.46, 7.96, 4.94], "Y110": [4.08, 7.85, 6.51]}}]}